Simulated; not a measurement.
{"formula": "EuAgP", "space_group": "P6_3/mmc", "property": "magnetic moments under pressure", "method": {"name": "r²SCAN, from cells of slightly less and more volume with the shape and atoms relaxed, at 0 K", "program": "dft", "known_error": "In our tests of r²SCAN on three strongly magnetic metals, the net moment's fall with pressure was within 12% of the measured one in two of them, but three times too small in YFe₂, and in 29 crystals whose d ln m/d ln V was 1 or more, another meta-GGA found no magnetic order in half, and typically differed by a factor of two in the rest."}, "notes": ["The remaining notes are on the crystal's structure and ground state.", "r²SCAN can make the volume of a compound of divalent Eu 5% too small.", "r²SCAN can choose the wrong magnetic order in a metal."], "caution": "The crystal's structure or ground state is in some doubt; see the notes after the results.", "values": {"log_moment_slope_with_log_volume": 0.02, "hydrostatic_bulk_modulus_GPa": 61.7}, "structure": {"cell": {"a": 4.375, "c": 8.009}, "sites": [["Eu", "2a", 0, 0, 0], ["Ag", "2c", "1/3", "2/3", 0.25], ["P", "2d", "1/3", "2/3", 0.75]], "relaxed_in": "r²SCAN", "starting_structure": "a measured one from the Crystallography Open Database"}, "ground_state": {"method": "r²SCAN", "program": "dft", "energy_above_hull_meV_per_atom": 0, "magnetic_order": "ferromagnetic"}, "notes_on_the_results": {"notes": ["With 2% less and more volume (steps of 0.02 in ln V), and the shape and atoms relaxed, in the same magnetic order, the pressure changes by +1.28 and −1.18 GPa, which is a bulk modulus of 61.7 GPa. Each 1% of volume changes a by 0.20% and c by 0.61%.", "The integral of the spin density's size, which is 2.39 μB per atom, changes by −0.03% when squeezed and by +0.04% when stretched, so d ln m/d ln V is 0.02. The net moment doesn't change.", "The remaining notes are on the crystal's structure and ground state.", "r²SCAN puts europium's filled 4f states too high, which often closes a gap, and then makes its magnetic order unreliable. In that functional the crystal's electrons nearly fill whole bands, so the real one may well be a semiconductor."]}, "run_times": {"this_property": ["r²SCAN relaxation in a fixed cell, 5 runs (6 atoms, 726 k-points, spin-polarised, 1 step): 8 to 11 s each on 16 vCPUs (AMD EPYC), summing to 47 s."]}}